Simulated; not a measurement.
{"material": "amorphous SiO₂/largely crystalline HfO₂ with an oxide layer of 75% Dy and 25% Gd", "family": "dipole layers between amorphous silica and largely crystalline hafnia", "design": {"dopant": "Gd", "codopant": "Dy", "share": 75}, "added_cations_1e14_per_cm2": {"Dy": 5.44, "Gd": 1.81}, "method": "Learned potentials made this structure. NEP89 quenched the two films, and PET-MAD relaxed them, and then, with every mass set to 25 u, melted the middle of the stack at 5000 K, held it at 3200 K for 4.5 ps, cooled it to 1400 K in 9 ps and then to 100 K, and relaxed it. r²SCAN in VASP at 420 eV (PAW, Γ point, dipole correction) then relaxed it for up to 12 steps, towards 0.12 eV/Å. Atoms tagged 0 stayed where the potentials put them, and those tagged 2 moved as one body. A threshold shift is the vacuum step of a blank, which is the same stack with a layer of HfO₂, less this stack's. The learned potential is poor for open 4f shells, so it melted Y in place of Dy, and only the DFT relaxation tells the two apart. There Dy is trivalent, with its 4f electrons held in the core, so their levels are left out of the gap. The learned potential is poor for open 4f shells, so it melted Y in place of Gd, and only the DFT relaxation tells the two apart. There Gd is trivalent, with its 4f electrons held in the core, so their levels are left out of the gap. Our DFT code has no PAW file of Eu, Gd or Yb with 4f in the core, so VASP calculated these cells. The undoped ones are our DFT code's.", "check_against_measurements": "This method missed its check: for six elements, differences between mean shifts were 0.32 V off, where 0.25 was allowed and predicting no change gives 0.44. That supports a large change's direction, and not its size. The other quantities are unchecked. Measured with Dy alone, in other stacks: about −0.25 V from a 1 nm cap, of which an unknown share reached the interface (Van Elshocht et al., Journal of Vacuum Science and Technology B 27, 209, 2009). Measured with Gd alone, in other stacks: about −0.35 V from a cap of unknown dose, though +0.11 V without the gate's silicon overlayer (Caraveo-Frescas et al., Applied Physics Letters, 2012).", "limits": "There is no silicon channel, gate metal or fixed charge, and the layer was put at the interface by hand. The potentials have no explicit long-range electrostatics. PET-MAD's energies favour large dipoles more than r²SCAN's do, so it probably exaggerates differences between layers. The slab's free faces can set its gap. The melt's height is fixed by an assumed volume for each oxide, which the added thickness mostly repeats.", "note": "This is one small glass. Its step scatters from glass to glass by 0.6 to 1.2 V, depending on the layer, so only the mean of many is a prediction. A state's shares are of its weight inside VASP's PAW spheres, and another division would give other shares.", "caution": "Some of these results are doubtful; see the notes after them.", "zero_of_the_shifts": "The blank only adds HfO₂ to HfO₂, which should shift nothing, yet its vacuum step lies 0.26 ± 0.05 V from that of the stack with no layer, for an unknown cause. So the zero of these shifts is unsure by about that much, and those from the blank were mostly more negative than the measured ones.", "threshold_shift_of_all_cells_V": {"mean": -0.451, "standard_error": 0.075, "cells": 128, "mean_from_the_stack_with_no_layer": -0.186}, "r2SCAN": {"vacuum_step_hafnia_less_silica_eV": 0.336, "slab_gap_eV": 3.377, "highest_filled_state_shares": {"O": 0.94, "Si": 0.0, "Hf": 0.06, "Dy": 0.0, "Gd": 0.0}, "lowest_empty_state_shares": {"O": 0.35, "Si": 0.16, "Hf": 0.04, "Dy": 0.39, "Gd": 0.05}, "threshold_shift_V": -1.312, "largest_force_left_eV_per_angstrom": 0.826, "dopants": {"Dy": {"effective_coordination_number": 5.1, "oxygen_bond_angstrom": 2.249, "share_of_its_oxygens_on_Si": 0.38, "share_of_its_oxygens_on_Hf": 0.67}, "Gd": {"effective_coordination_number": 5.65, "oxygen_bond_angstrom": 2.32, "share_of_its_oxygens_on_Si": 0.55, "share_of_its_oxygens_on_Hf": 0.55}}, "Si_O_Si_bridges": 43, "oxygens_on_one_Si": 11, "O_O_bonds": 0}, "structure_from_the_learned_potentials": {"cell_angstrom": [10.5, 10.5, 29.0], "elements": "O O O O O O Si O Si Si Si O O O O O Si Si Si O O O O O O Si Si Si O O O Si O O O O Si O O O O Si O O O O Si Si O O Si Si O O Si O O O O O Si Si Si Si O O O Si O O O Si O O Hf O O Hf O Hf O O O Hf O Hf O O O O Hf O Hf Hf Hf Hf O O O O O O Hf O O O Hf O Hf O O O O Hf O O Hf Hf O O O Hf O O Hf O Hf O O O Hf Hf O O O Hf Hf O O O O Hf O O Dy O Gd O O Dy O O O Dy O Dy O Gd O O Dy O O Dy", "tags": "10111001101101000101001001100010000101111001000010001111001111100101010121112212222122111221211121121122211112112222121221122112211122122111222111111111111111111111", "positions_angstrom": [[7.742, 2.648, 9.537], [5.072, 6.774, 6.311], [5.593, 4.072, 9.492], [7.589, 4.283, 11.382], [0.86, 8.002, 11.859], [7.881, 7.636, 5.974], [1.552, 8.604, 6.316], [6.185, 8.259, 13.361], [4.495, 5.258, 9.474], [4.148, 9.952, 6.149], [8.565, 0.45, 11.558], [5.286, 6.594, 9.761], [2.979, 3.093, 6.218], [4.426, 5.28, 13.32], [3.766, 5.393, 8.041], [9.77, 1.144, 8.405], [4.413, 2.364, 6.45], [5.855, 1.328, 15.642], [8.202, 1.289, 8.809], [3.567, 5.13, 10.779], [1.189, 4.68, 7.8], [5.832, 3.13, 6.142], [1.36, 10.318, 12.462], [2.469, 7.542, 7.181], [9.342, 5.638, 5.252], [0.777, 6.429, 11.475], [4.402, 1.214, 11.617], [9.357, 4.074, 5.699], [6.7, 7.83, 8.165], [0.802, 9.751, 7.18], [1.063, 6.412, 9.872], [0.252, 5.694, 8.661], [4.373, 0.968, 5.601], [9.897, 6.681, 7.66], [2.63, 5.498, 5.718], [7.872, 6.708, 10.287], [3.447, 0.871, 8.603], [7.589, 0.456, 12.834], [0.667, 9.892, 9.832], [5.774, 2.191, 11.361], [9.814, 5.794, 11.847], [7.42, 2.819, 6.421], [1.883, 1.278, 8.419], [4.05, 7.583, 11.912], [0.444, 3.66, 5.611], [4.423, 2.023, 8.038], [1.805, 4.212, 6.343], [0.62, 0.262, 8.419], [9.408, 9.55, 11.828], [3.784, 10.035, 7.741], [9.432, 7.019, 6.12], [6.34, 7.835, 6.588], [6.844, 0.022, 15.7], [9.589, 4.856, 9.493], [6.571, 7.512, 9.73], [1.932, 5.862, 12.453], [8.34, 2.939, 5.013], [7.462, 1.465, 7.355], [4.732, 10.246, 12.279], [3.764, 0.792, 10.178], [3.577, 6.019, 12.178], [8.678, 5.379, 10.723], [5.265, 8.705, 12.098], [3.541, 6.37, 6.766], [8.438, 3.956, 7.097], [7.973, 0.227, 10.023], [2.795, 9.296, 5.443], [6.59, 3.266, 10.448], [5.598, 9.187, 6.023], [9.546, 1.748, 11.77], [0.24, 7.899, 5.577], [0.479, 9.504, 11.378], [7.749, 3.121, 21.968], [1.951, 2.414, 14.983], [5.428, 4.285, 17.644], [9.883, 1.687, 14.558], [7.749, 10.122, 21.969], [3.911, 1.367, 22.466], [4.266, 5.727, 18.544], [1.245, 6.616, 23.561], [7.793, 1.369, 23.926], [10.277, 6.618, 22.167], [10.276, 3.118, 22.169], [5.078, 1.436, 18.866], [2.54, 4.867, 23.937], [1.246, 3.116, 23.561], [3.688, 2.941, 18.315], [3.284, 7.629, 14.56], [8.869, 1.438, 20.232], [7.792, 4.868, 23.924], [6.5, 3.116, 23.556], [3.74, 8.521, 20.22], [9.163, 4.867, 22.453], [2.067, 2.713, 19.533], [2.174, 5.273, 17.419], [9.767, 10.264, 19.586], [0.099, 1.367, 23.982], [6.295, 10.452, 18.61], [9.043, 9.724, 17.745], [5.353, 1.366, 23.987], [6.158, 5.175, 15.983], [6.659, 7.777, 18.951], [1.246, 10.116, 23.562], [0.099, 4.868, 23.983], [2.499, 6.62, 21.98], [9.11, 4.726, 20.347], [10.278, 2.934, 16.224], [9.445, 6.976, 17.743], [2.5, 1.009, 16.507], [10.275, 10.116, 22.17], [10.106, 8.315, 15.063], [3.673, 1.322, 20.367], [5.024, 10.116, 22.174], [6.5, 6.615, 23.555], [2.54, 1.37, 23.938], [5.352, 8.365, 23.986], [4.722, 7.615, 18.742], [9.163, 1.367, 22.454], [1.834, 7.195, 17.229], [2.498, 3.121, 21.978], [7.75, 6.62, 21.968], [8.153, 3.218, 19.518], [8.996, 2.93, 17.718], [2.54, 8.369, 23.935], [3.912, 8.366, 22.464], [0.951, 9.278, 18.822], [7.055, 9.116, 17.388], [5.353, 4.866, 23.986], [7.792, 8.368, 23.923], [1.002, 1.013, 20.058], [2.477, 10.082, 19.854], [0.202, 8.357, 17.074], [0.098, 8.365, 23.983], [5.024, 3.116, 22.174], [3.426, 0.172, 18.136], [6.5, 10.115, 23.556], [9.163, 8.366, 22.453], [6.139, 3.019, 19.436], [4.254, 1.063, 15.446], [9.233, 8.54, 20.355], [5.024, 6.616, 22.172], [3.911, 4.866, 22.465], [2.498, 10.123, 21.979], [3.668, 4.563, 16.222], [8.282, 5.627, 16.402], [0.569, 4.719, 16.42], [8.088, 9.17, 14.225], [1.607, 4.549, 19.2], [3.376, 2.085, 12.523], [8.152, 2.651, 13.57], [6.205, 8.711, 10.746], [5.876, 2.243, 17.0], [7.283, 5.015, 18.338], [1.03, 1.834, 13.099], [5.055, 8.331, 16.965], [4.025, 3.359, 14.416], [1.496, 9.961, 15.953], [5.192, 7.008, 15.082], [7.422, 7.772, 15.783], [8.86, 4.027, 15.04], [8.398, 6.637, 19.678], [1.212, 2.114, 17.617], [6.145, 2.387, 14.433], [1.642, 8.672, 14.165]]}, "structure_after_r2SCAN": {"cell_angstrom": [10.5, 10.5, 29.0], "elements": "O O O O O O Si O Si Si Si O O O O O Si Si Si O O O O O O Si Si Si O O O Si O O O O Si O O O O Si O O O O Si Si O O Si Si O O Si O O O O O Si Si Si Si O O O Si O O O Si O O Hf O O Hf O Hf O O O Hf O Hf O O O O Hf O Hf Hf Hf Hf O O O O O O Hf O O O Hf O Hf O O O O Hf O O Hf Hf O O O Hf O O Hf O Hf O O O Hf Hf O O O Hf Hf O O O O Hf O O Dy O Gd O O Dy O O O Dy O Dy O Gd O O Dy O O Dy", "tags": "10111001101101000101001001100010000101111001000010001111001111100101010121112212222122111221211121121122211112112222121221122112211122122111222111111111111111111111", "positions_angstrom": [[7.669, 2.632, 9.516], [5.072, 6.774, 6.311], [5.448, 4.046, 9.524], [7.53, 4.302, 11.304], [0.844, 7.951, 11.843], [7.881, 7.636, 5.974], [1.552, 8.604, 6.316], [6.081, 8.195, 13.238], [4.41, 5.305, 9.545], [4.148, 9.952, 6.149], [8.561, 0.41, 11.468], [5.367, 6.54, 9.746], [2.979, 3.093, 6.218], [4.496, 5.29, 13.16], [3.766, 5.393, 8.041], [9.77, 1.144, 8.405], [4.413, 2.364, 6.45], [5.705, 1.38, 15.423], [8.202, 1.289, 8.809], [3.467, 5.312, 10.816], [1.189, 4.68, 7.8], [5.832, 3.13, 6.142], [1.314, 10.245, 12.516], [2.469, 7.542, 7.181], [9.342, 5.638, 5.252], [0.731, 6.367, 11.477], [4.383, 1.223, 11.594], [9.357, 4.074, 5.699], [6.7, 7.83, 8.165], [0.802, 9.751, 7.18], [1.019, 6.42, 9.868], [0.252, 5.694, 8.661], [4.373, 0.968, 5.601], [9.897, 6.681, 7.66], [2.63, 5.498, 5.718], [7.913, 6.752, 10.249], [3.447, 0.871, 8.603], [7.554, 0.464, 12.707], [0.69, 9.885, 9.83], [5.744, 2.185, 11.341], [9.748, 5.762, 11.82], [7.42, 2.819, 6.421], [1.883, 1.278, 8.419], [3.984, 7.716, 11.638], [0.444, 3.66, 5.611], [4.423, 2.023, 8.038], [1.805, 4.212, 6.343], [0.62, 0.262, 8.419], [9.388, 9.506, 11.752], [3.784, 10.035, 7.741], [9.432, 7.019, 6.12], [6.34, 7.835, 6.588], [6.677, 0.063, 15.506], [9.573, 4.833, 9.454], [6.582, 7.526, 9.727], [1.814, 5.713, 12.438], [8.34, 2.939, 5.013], [7.462, 1.465, 7.355], [4.738, 10.287, 12.276], [3.771, 0.758, 10.159], [3.469, 6.247, 12.332], [8.647, 5.379, 10.67], [5.203, 8.742, 11.979], [3.541, 6.37, 6.766], [8.438, 3.956, 7.097], [7.955, 0.175, 9.946], [2.795, 9.296, 5.443], [6.51, 3.273, 10.412], [5.598, 9.187, 6.023], [9.547, 1.702, 11.619], [0.24, 7.899, 5.577], [0.478, 9.46, 11.373], [7.468, 3.334, 21.664], [1.85, 2.576, 14.808], [5.234, 4.389, 17.437], [9.803, 1.764, 14.4], [7.467, 10.335, 21.665], [3.629, 1.58, 22.162], [4.067, 5.918, 18.226], [0.964, 6.829, 23.257], [7.511, 1.582, 23.622], [9.996, 6.831, 21.863], [9.995, 3.331, 21.865], [4.871, 1.547, 18.605], [2.258, 5.08, 23.633], [0.964, 3.329, 23.257], [3.473, 3.014, 17.944], [3.149, 7.159, 13.892], [8.627, 1.643, 19.882], [7.511, 5.082, 23.62], [6.218, 3.329, 23.251], [3.485, 8.704, 19.936], [8.881, 5.08, 22.149], [1.86, 2.878, 19.233], [2.048, 5.482, 17.081], [9.546, 10.457, 19.342], [-0.182, 1.58, 23.677], [6.008, 10.512, 18.352], [8.822, 9.844, 17.496], [5.072, 1.579, 23.682], [6.103, 5.088, 15.778], [6.386, 7.886, 18.674], [0.964, 10.329, 23.257], [-0.183, 5.081, 23.679], [2.218, 6.833, 21.675], [8.894, 4.918, 20.073], [10.196, 3.091, 15.961], [9.35, 7.04, 17.568], [2.36, 1.158, 16.286], [9.994, 10.329, 21.866], [9.984, 8.399, 14.902], [3.415, 1.527, 20.065], [4.742, 10.33, 21.87], [6.218, 6.829, 23.25], [2.259, 1.583, 23.634], [5.071, 8.579, 23.682], [4.465, 7.807, 18.456], [8.881, 1.58, 22.15], [1.683, 7.404, 16.732], [2.216, 3.334, 21.674], [7.469, 6.834, 21.664], [7.918, 3.442, 19.26], [8.847, 3.367, 17.431], [2.259, 8.582, 23.631], [3.631, 8.579, 22.16], [0.72, 9.411, 18.596], [6.839, 9.208, 17.147], [5.071, 5.08, 23.682], [7.51, 8.581, 23.619], [0.768, 1.199, 19.756], [2.24, 10.261, 19.594], [-0.035, 8.485, 16.905], [-0.183, 8.578, 23.679], [4.742, 3.33, 21.87], [3.227, 0.275, 17.898], [6.218, 10.328, 23.252], [8.882, 8.58, 22.149], [5.904, 3.139, 19.157], [4.109, 1.105, 15.225], [8.955, 8.748, 20.07], [4.743, 6.829, 21.868], [3.629, 5.079, 22.161], [2.216, 10.336, 21.675], [3.577, 4.811, 15.94], [8.204, 5.558, 16.296], [0.484, 4.877, 16.092], [7.968, 9.156, 14.059], [1.498, 4.724, 18.841], [3.297, 2.089, 12.421], [8.06, 2.688, 13.392], [6.216, 8.766, 10.68], [5.7, 2.323, 16.764], [7.008, 5.18, 18.195], [0.979, 1.826, 12.971], [4.823, 8.426, 16.644], [3.966, 3.459, 14.203], [1.449, 10.081, 15.667], [5.126, 6.898, 14.935], [7.292, 7.771, 15.68], [8.781, 4.121, 14.756], [8.149, 6.828, 19.453], [0.994, 2.216, 17.366], [6.047, 2.411, 14.212], [1.56, 8.53, 14.166]]}, "notes_on_the_results": {"known_limit": "Where our DFT code holds a lanthanide's 4f shell in the core, it uses pslibrary's PAW files with an added f projector. That projector was set by agreement with VASP, so a repeat in VASP isn't wholly independent. "}, "run_times": ["melt and quench of 2 cells with the learned potential PET-MAD, 64 runs (164 atoms): 3,601 to 6,739 s each on 4 vCPUs (AMD EPYC).", "r²SCAN relaxation in VASP, 128 runs (164 atoms): 1,107 to 6,938 s each on 16 vCPUs (AMD EPYC, Intel Xeon).", "HSE06 single point in VASP, 4 runs (164 atoms): 1,391 to 2,169 s each on 16 vCPUs (AMD EPYC, Intel Xeon)."]}